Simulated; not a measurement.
{"formula": "AgHI", "space_group": "C2/m", "property": "spin–orbit splittings at the band edges", "method": {"name": "r²SCAN with spin–orbit coupling", "program": "dft", "known_error": "In our tests on 11 semiconductors with no atom heavier than tellurium, r²SCAN's split-off energies were typically 5% under the measured ones (in Carrier and Wei, arXiv:cond-mat/0403409), while its gaps are usually too narrow, and its spin splittings have had only one test against measurement (Sakano et al., arXiv:1205.3005)."}, "notes": ["The bands, and so the gap, were made self-consistent with spin–orbit coupling, with no atom moved.", "The crystal has an inversion, which with time reversal keeps every level twofold, so no band's spins are split.", "Coordinates of k are in the reciprocal axes of the conventional cell.", "The remaining notes are on the crystal's structure and ground state.", "r²SCAN+rVV10 puts Cu's and Ag's filled d levels too high, so such a compound's gap is typically 1 to 2 eV too narrow, and can close.", "With spin–orbit coupling a gap in r²SCAN+rVV10 is usually too narrow, so it needn't be nearer the real one than the gap without."], "structure": {"cell": {"a": 7.681, "b": 4.455, "c": 9.502, "beta": 105.62}, "sites": [["Ag", "4i", 0.1385, 0, 0.4168], ["H", "4i", 0.0221, 0, 0.9696], ["I", "4i", 0.2446, 0, 0.7294]], "relaxed_in": "r²SCAN+rVV10", "starting_structure": "a calculated one from the Alexandria database"}, "values": {"r²SCAN_gap_without_the_coupling_eV": 2.6, "r²SCAN_gap_with_the_coupling_eV": 2.33, "valence_top_at": "Γ", "conduction_bottom_at": "zone-boundary point k = (0, 0, 0.5)", "valence_spin_splitting_meV": 0, "valence_spin_splitting_coefficient_α_eV_Å": 0, "conduction_spin_splitting_meV": 0, "conduction_spin_splitting_coefficient_α_eV_Å": 0}, "ground_state": {"method": "r²SCAN+rVV10", "program": "dft", "energy_above_hull_meV_per_atom": 17, "magnetic_order": "none"}, "notes_on_the_results": {"notes": ["Without the coupling, neither edge is a threefold level that lies clear of the other bands, so no split-off energy is given."]}, "run_times": {"this_property": ["r²SCAN single point, 2 runs (6 atoms): 4 s (64 k-points) and 13 s (300 k-points) on 4 vCPUs (Intel Xeon).", "r²SCAN single point with band energies, 2 runs (6 atoms, 64 k-points): 7 s (bands at 21 k-points) and 16 s (bands at 133 k-points) on 4 vCPUs (Intel Xeon).", "r²SCAN+SOC single point with band energies (6 atoms, 64 k-points, with a search for the band edges over many further k-points): 7 s on 16 vCPUs (Intel Xeon).", "Together these used 4.5 vCPU-minutes."]}}